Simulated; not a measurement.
{"formula": "ZrPtGa2", "space_group": "Cmcm", "property": "plasma frequency and Fermi velocity", "method": {"name": "r²SCAN", "program": "The DFT code and BoltzTraP2 26.3.1", "known_error": "In our tests on 28 metals, its plasma frequencies missed the measured ones by 13% in the median and were mostly too high, most of all in the magnets Fe and FeSn, at 1.7 and 2.6 times the measured."}, "notes": ["BoltzTraP2 interpolated the bands from 261 irreducible k-points. The sums over the Fermi surface are at 300 K, without spin–orbit coupling. The plasma frequency is Drude's, unscreened. All electrons are taken to have one mean free path λ, which isn't calculated. Correlations that make electrons heavier are left out."], "structure": {"cell": {"a": 4.245, "b": 9.88, "c": 6.408}, "sites": [["Zr", "4c", 0, 0.0799, 0.25], ["Pt", "4c", 0, 0.7934, 0.25], ["Ga", "8f", 0, 0.3754, 0.0489]], "relaxed_in": "r²SCAN", "starting_structure": "a calculated one from the Alexandria database"}, "values": {"plasma_frequency_eV": 4.01, "rms_fermi_velocity_1e5_m_per_s": 5.66, "resistivity_times_mean_free_path_1e-16_ohm_m2": 19.6, "lowest_plasma_frequency_eV": 3.49, "highest_plasma_frequency_eV": 4.38, "resistivity_times_mean_free_path_along_best_axis_1e-16_ohm_m2": 16.6, "resistivity_times_mean_free_path_along_worst_axis_1e-16_ohm_m2": 25.2}, "ground_state": {"method": "r²SCAN", "program": "dft", "energy_above_hull_meV_per_atom": 1, "magnetic_order": "none"}, "notes_on_the_results": {"notes": ["The plasma frequency is 4.38 eV along b, 4.12 along a and 3.49 along c, with a root mean square of 4.01. On their own k-mesh, these sums have 0.32 states per eV and atom at the Fermi level.", "The resistivity times λ is 16.6 × 10⁻¹⁶ Ω m² along b, 18.7 along a and 25.2 along c, with a harmonic mean of 19.6."]}, "run_times": {"this_property": ["r²SCAN single point with band energies (8 atoms, 320 k-points, bands at 108 k-points): 21 s on 4 vCPUs (AMD EPYC).", "r²SCAN single point with band energies, 2 runs (8 atoms, 320 k-points): 10 s (bands at 261 k-points) and 12 s (bands at 320 k-points) on 16 vCPUs (AMD EPYC).", "BoltzTraP2, band interpolation and Boltzmann transport, 2 runs (8 atoms, 4 bands): 6 s (108 irreducible k-points) and 7 s (261 irreducible k-points) on 4 vCPUs (AMD EPYC).", "Together these used 8.1 vCPU-minutes."]}}